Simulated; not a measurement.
{"material": "Ag(001) on LaOBr(001) (matlockite structure)", "family": "metal films on oxides and halides", "design": {"metal": "Ag(001)", "substrate": "LaOBr(001)"}, "interface": "Ag(001) on LaOBr(001) (matlockite structure)", "metal_structure": "fcc", "model": "A clean film on a clean face, at 0 K. It is strained to a common cell with at least six of its atoms to a layer, and never to a smaller one or a multiple of that, even where the two lattices match, so it usually meets the face at many different sites. The work of adhesion is the work to part them, or twice the metal's surface energy if that is less. The contact angle follows from it by the Young–Dupré equation.", "method": "r²SCAN+rVV10 with PAW at 450 eV, in the DFT code. The learned potential PET-MAD searched for the face's reconstruction and the film's placing, and DFT relaxed the lowest that it found, with the ceramic's lower half held and the film's outer layers rigid. There is no dipole correction. Each material's crystal and surface energy, and an insulator's band edges, were calculated once beforehand, and aren't among this design's timed runs.", "check_against_measurements": {"summary": "The work of adhesion was compared with published wetting, mostly read at second hand (Harding 1970, Ogino 1973, Li 1992, Gladkikh 2015, and others). Nearly all is of liquid drops, whose works were divided by 0.78, the median ratio of the liquids' measured tensions to the calculated surface energies. On 46 pairs, changes were 0.73 J/m² off, against 0.84 for predicting none, but changes of substrate alone were no better than predicting none, and Fe, Co and Ni on silica came out about 1 J/m² too low. So the least change is supported only for a change of metal. A single contact angle, fitted to all pairs, does better, at 0.60. Pairs that reacted in the laboratory were left out, though some are allowed here, such as Ti on MgO. The angle was not scored, and the height and the barrier are unchecked. Three pairs that were found later, on Y₂O₃ and BaTiO₃, were missed by 0.4 to 0.6 J/m², and leave those figures nearly as they are. Only 16 of the listed crystals were compared, so the rest are unchecked, as are films of Sb, Bi and compounds.", "properties": {"work of adhesion": {"bar": "missed, with an error in a change of 0.73 J/m² where at most 0.45 was allowed, and 73% of signs right where 80% were needed", "least_change_taken_as_resolved": "0.8 J/m²"}}, "failed": {"a work of adhesion's change between two substrates": "an error in a change of 0.68 J/m², against a bar of 0.45 and 0.60 for predicting no change"}}, "work_of_adhesion_J_per_m2": 0.4, "work_to_part_J_per_m2": 0.4, "work_to_part_before_sides_relax_J_per_m2": 0.4, "work_to_part_by_PET_MAD_J_per_m2": 0.21, "given_back_as_sides_relax_J_per_m2": {"film": 0.0, "ceramic": 0.0}, "contact_angle_degrees": 134, "metal_surface_energy_J_per_m2": 1.29, "ceramic_surface_energy_mean_of_both_faces_J_per_m2": 0.23, "first_layer_above_highest_ceramic_atom_angstrom": 2.92, "first_layer_to_nearest_ceramic_atom": {"Ag–Br": {"least_angstrom": 2.94, "mean_angstrom": 3.37, "film_atoms": 10, "film_atoms_near_the_least": 5, "near_means_within_angstrom": 0.35}, "Ag–La": {"least_angstrom": 4.51, "mean_angstrom": 4.79, "film_atoms": 10, "film_atoms_near_the_least": 8, "near_means_within_angstrom": 0.35}, "Ag–O": {"least_angstrom": 5.73, "mean_angstrom": 5.8, "film_atoms": 10, "film_atoms_near_the_least": 10, "near_means_within_angstrom": 0.35}}, "in_the_top_angstrom_of_a_cell_of_the_bare_face": "1 Br", "area_angstrom2": 85.8, "film_principal_strains": [0.0167, 0.0167], "angle_as_laid_between_film_shortest_in_plane_bond_and_face_shortest_repeat_degrees": 8.1, "k_mesh": [3, 3, 1], "electron_barrier_with_HSE06_edges_eV": 1.16, "ceramic_HSE06_gap_on_its_mesh_eV": 5.18, "barrier_range_over_the_middle_atoms_eV": 0.08, "barrier_definition": "The bulk's HSE06 conduction edge, lined up on the electrostatic potential at the slab's middle atoms, less the slab's r²SCAN+rVV10 Fermi level. The range is the span of those atoms' line-ups. That span is between single sites of a thin, relaxed slab, and isn't the mean's error. In 173 test designs the innermost atoms alone moved the mean by at most about 0.25 eV.", "bulk_HSE06_and_r2SCAN_edges_seconds_on_16_CPUs": 27, "crystals": ["LaOBr is indexed in P4/nmm, with a = 4.143 Å, c = 7.410 Å, as DFT relaxed it. It started from the Crystallography Open Database's entry 1530049, which PET-MAD relaxed first."], "structure_relaxed_by_PET_MAD": {"cell_angstrom": [[4.143, 8.287, 0.0], [-8.287, 4.143, 0.0], [0.0, 0.0, 33.008]], "elements": ["Br", "Br", "Br", "Br", "Br", "La", "La", "La", "La", "La", "O", "O", "O", "O", "O", "O", "O", "O", "O", "O", "La", "La", "La", "La", "La", "Br", "Br", "Br", "Br", "Br", "Br", "Br", "Br", "Br", "Br", "La", "La", "La", "La", "La", "O", "O", "O", "O", "O", "O", "O", "O", "O", "O", "La", "La", "La", "La", "La", "Br", "Br", "Br", "Br", "Br", "Ag", "Ag", "Ag", "Ag", "Ag", "Ag", "Ag", "Ag", "Ag", "Ag", "Ag", "Ag", "Ag", "Ag", "Ag", "Ag", "Ag", "Ag", "Ag", "Ag", "Ag", "Ag", "Ag", "Ag", "Ag", "Ag", "Ag", "Ag", "Ag", "Ag", "Ag", "Ag", "Ag", "Ag", "Ag", "Ag", "Ag", "Ag", "Ag", "Ag"], "positions_angstrom": [[-2.073, 4.141, 5.5], [-2.073, 8.285, 5.5], [-6.217, 4.141, 5.5], [2.07, 4.141, 5.5], [2.07, 8.285, 5.5], [-4.145, 6.213, 7.087], [-4.145, 10.357, 7.087], [-0.002, 2.07, 7.087], [-0.002, 6.213, 7.087], [-0.002, 10.357, 7.087], [-4.146, 4.142, 8.278], [-4.146, 8.285, 8.278], [4.141, 8.285, 8.278], [-0.002, 4.142, 8.278], [-0.002, 8.285, 8.278], [-2.074, 6.214, 8.278], [-2.074, 10.357, 8.278], [-6.217, 6.214, 8.278], [2.07, 6.214, 8.278], [-2.074, 2.07, 8.278], [-2.074, 4.142, 9.472], [-2.074, 8.285, 9.472], [-6.217, 4.142, 9.472], [2.07, 4.142, 9.472], [2.07, 8.285, 9.472], [-4.143, 6.215, 10.97], [-4.143, 10.359, 10.97], [0.0, 2.072, 10.97], [0.0, 6.215, 10.97], [-4.143, 2.072, 10.97], [-2.07, 4.144, 13.086], [-2.069, 8.29, 13.086], [-6.214, 4.144, 13.087], [2.072, 4.146, 13.087], [2.073, 8.29, 13.09], [-4.142, 6.218, 14.54], [-4.144, 10.362, 14.538], [0.004, 2.072, 14.538], [0.002, 6.22, 14.538], [0.004, 10.364, 14.539], [-4.136, 4.146, 15.784], [-4.14, 8.293, 15.778], [4.148, 8.289, 15.789], [0.005, 4.147, 15.779], [0.008, 8.294, 15.787], [-2.064, 6.219, 15.779], [-2.067, 10.363, 15.778], [-6.211, 6.216, 15.781], [2.075, 6.22, 15.788], [-2.063, 2.074, 15.787], [-2.062, 4.15, 16.942], [-2.069, 8.298, 16.938], [-6.209, 4.144, 16.942], [2.071, 4.146, 16.94], [2.076, 8.293, 16.94], [-4.136, 6.229, 18.56], [-4.13, 10.338, 18.597], [0.021, 2.086, 18.602], [-0.017, 6.209, 18.6], [-0.008, 10.374, 18.602], [2.942, 14.197, 21.413], [2.51, 11.318, 21.448], [2.113, 8.416, 21.465], [5.858, 13.804, 21.44], [0.04, 14.636, 21.423], [-0.397, 11.731, 21.42], [-0.789, 8.814, 21.436], [5.424, 10.926, 21.421], [-3.273, 12.163, 21.451], [0.476, 17.537, 21.412], [4.59, 15.455, 23.424], [4.187, 12.562, 23.423], [3.777, 9.668, 23.43], [3.362, 6.752, 23.426], [1.695, 15.873, 23.401], [1.281, 12.981, 23.406], [0.86, 10.08, 23.426], [-1.195, 16.288, 23.405], [-1.61, 13.396, 23.41], [-2.032, 10.486, 23.423], [2.942, 14.22, 25.47], [2.528, 11.32, 25.47], [2.114, 8.419, 25.47], [5.843, 13.806, 25.47], [0.042, 14.634, 25.47], [-0.372, 11.734, 25.47], [-0.787, 8.833, 25.47], [5.428, 10.905, 25.47], [-3.273, 12.148, 25.47], [0.456, 17.535, 25.47], [4.6, 15.463, 27.508], [4.185, 12.562, 27.508], [3.771, 9.662, 27.508], [3.357, 6.762, 27.508], [1.699, 15.877, 27.508], [1.285, 12.977, 27.508], [0.871, 10.076, 27.508], [-1.201, 16.292, 27.508], [-1.615, 13.391, 27.508], [-2.03, 10.491, 27.508]]}, "structure_relaxed_by_DFT": {"cell_angstrom": [[4.143, 8.287, 0.0], [-8.287, 4.143, 0.0], [0.0, 0.0, 33.008]], "elements": ["Br", "Br", "Br", "Br", "Br", "La", "La", "La", "La", "La", "O", "O", "O", "O", "O", "O", "O", "O", "O", "O", "La", "La", "La", "La", "La", "Br", "Br", "Br", "Br", "Br", "Br", "Br", "Br", "Br", "Br", "La", "La", "La", "La", "La", "O", "O", "O", "O", "O", "O", "O", "O", "O", "O", "La", "La", "La", "La", "La", "Br", "Br", "Br", "Br", "Br", "Ag", "Ag", "Ag", "Ag", "Ag", "Ag", "Ag", "Ag", "Ag", "Ag", "Ag", "Ag", "Ag", "Ag", "Ag", "Ag", "Ag", "Ag", "Ag", "Ag", "Ag", "Ag", "Ag", "Ag", "Ag", "Ag", "Ag", "Ag", "Ag", "Ag", "Ag", "Ag", "Ag", "Ag", "Ag", "Ag", "Ag", "Ag", "Ag", "Ag"], "positions_angstrom": [[-2.073, 4.141, 5.5], [-2.073, 8.285, 5.5], [-6.217, 4.141, 5.5], [2.07, 4.141, 5.5], [2.07, 8.285, 5.5], [-4.145, 6.213, 7.087], [-4.145, 10.357, 7.087], [-0.002, 2.07, 7.087], [-0.002, 6.213, 7.087], [-0.002, 10.357, 7.087], [-4.146, 4.142, 8.278], [-4.146, 8.285, 8.278], [4.141, 8.285, 8.278], [-0.002, 4.142, 8.278], [-0.002, 8.285, 8.278], [-2.074, 6.214, 8.278], [-2.074, 10.357, 8.278], [-6.217, 6.214, 8.278], [2.07, 6.214, 8.278], [-2.074, 2.07, 8.278], [-2.074, 4.142, 9.472], [-2.074, 8.285, 9.472], [-6.217, 4.142, 9.472], [2.07, 4.142, 9.472], [2.07, 8.285, 9.472], [-4.143, 6.215, 10.97], [-4.143, 10.359, 10.97], [0.0, 2.072, 10.97], [0.0, 6.215, 10.97], [-4.143, 2.072, 10.97], [-2.071, 4.142, 13.06], [-2.07, 8.288, 13.059], [-6.216, 4.144, 13.06], [2.072, 4.145, 13.059], [2.072, 8.287, 13.061], [-4.143, 6.215, 14.558], [-4.144, 10.359, 14.561], [0.001, 2.071, 14.561], [0.001, 6.217, 14.56], [0.002, 10.359, 14.561], [-4.142, 4.143, 15.758], [-4.144, 8.288, 15.755], [4.142, 8.287, 15.765], [0.0, 4.144, 15.755], [0.002, 8.289, 15.764], [-2.07, 6.216, 15.757], [-2.071, 10.36, 15.755], [-6.215, 6.215, 15.756], [2.071, 6.218, 15.764], [-2.07, 2.071, 15.764], [-2.069, 4.144, 16.95], [-2.072, 8.29, 16.95], [-6.214, 4.142, 16.95], [2.071, 4.143, 16.95], [2.072, 8.288, 16.956], [-4.142, 6.218, 18.482], [-4.131, 10.348, 18.513], [0.012, 2.086, 18.517], [-0.009, 6.205, 18.514], [-0.012, 10.366, 18.517], [2.928, 14.205, 21.425], [2.508, 11.324, 21.444], [2.113, 8.413, 21.461], [5.855, 13.796, 21.442], [0.038, 14.635, 21.417], [-0.387, 11.74, 21.43], [-0.794, 8.813, 21.439], [5.434, 10.918, 21.429], [-3.266, 12.16, 21.446], [0.47, 17.522, 21.424], [4.594, 15.455, 23.404], [4.182, 12.561, 23.399], [3.771, 9.665, 23.407], [3.36, 6.756, 23.406], [1.694, 15.871, 23.388], [1.279, 12.978, 23.391], [0.863, 10.075, 23.406], [-1.199, 16.287, 23.39], [-1.615, 13.393, 23.393], [-2.031, 10.487, 23.399], [2.94, 14.217, 25.41], [2.526, 11.317, 25.41], [2.112, 8.417, 25.41], [5.841, 13.803, 25.41], [0.04, 14.632, 25.41], [-0.375, 11.731, 25.41], [-0.789, 8.831, 25.41], [5.426, 10.903, 25.41], [-3.275, 12.146, 25.41], [0.454, 17.532, 25.41], [4.598, 15.46, 27.447], [4.183, 12.56, 27.447], [3.769, 9.66, 27.447], [3.354, 6.759, 27.447], [1.697, 15.875, 27.447], [1.283, 12.974, 27.447], [0.868, 10.074, 27.447], [-1.203, 16.289, 27.447], [-1.618, 13.389, 27.447], [-2.032, 10.488, 27.447]]}, "run_times": ["search of a film's placings with PET-MAD (100 atoms): 41 s on 16 vCPUs (AMD EPYC).", "r²SCAN+rVV10 relaxation of a slab, 5 runs (40 to 100 atoms): 27 to 265 s each on 16 vCPUs (AMD EPYC, Intel Xeon).", "r²SCAN+rVV10 levels of a slab (100 atoms): 81 s on 16 vCPUs (AMD EPYC)."]}